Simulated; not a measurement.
{"formula": "C15H11N3O6", "space_group": "P-1", "property": "orbital make-up of the electronic states", "method": {"name": "r²SCAN+rVV10, with Löwdin's projections of the states", "program": "our DFT code", "known_error": "In our tests on 61 crystals, our DFT code and VASP agreed within 0.05 eV on a centre and 1 point on a share nine times in ten, but another choice of orbitals often changes a share by 10 to 60% of itself, and typically moves a centre by 0.1 eV, or by 0.3 for an early metal's d and 0.7 for a metal's p."}, "notes": ["Our DFT code projects the states on free atoms' orbitals, made orthogonal by Löwdin's method, and our own script averages over energy, so counts and shares are approximate.", "A shell's centre is the mean energy of the middle 80% of its filled states, over all its element's atoms, and its marks are the means around their 10% and 90% points. Its count includes its share of the bonds, so a formally empty shell has one too.", "Energies are from the valence-band top, and states are counted down to −12 eV. A shell may have gaps between its marks, so its centre is a mean and needn't be a level. Weight in a distant band can pull a mark far out, and the centre too.", "The shares of the highest filled and the lowest empty state are means over any states that are degenerate with them. Those within 0.3 eV can differ, since a flatter band nearby can outweigh that state.", "The rest of the states lies in shells that aren't named, such as most elements' outer s, or in no orbital, as between the atoms.", "The remaining notes are on the crystal's structure and ground state.", "In a crystal of molecules, the gap in r²SCAN+rVV10 was typically 35 to 45% narrower than by G₀W₀ in our tests."], "caution": "Some of these results are doubtful; see the notes after them.", "values": {"filled_shells": {"C 2p": {"electrons_per_atom": 2.6, "centre_eV": -4.74, "lower_mark_eV": -9.5, "upper_mark_eV": -0.7}, "H 1s": {"electrons_per_atom": 0.6, "centre_eV": -6.19, "lower_mark_eV": -10.5, "upper_mark_eV": -3.1}, "O 2p": {"electrons_per_atom": 4.6, "centre_eV": -3.31, "lower_mark_eV": -8.0, "upper_mark_eV": -0.7}, "N 2p": {"electrons_per_atom": 3.0, "centre_eV": -6.57, "lower_mark_eV": -10.8, "upper_mark_eV": -2.2}}, "shares_within_0.3_eV_of_the_valence_band_top_percent": {"C 2p": 85, "N 2p": 12, "O 2p": 2, "the rest": 1}, "shares_within_0.3_eV_of_the_conduction_band_bottom_percent": {"O 2p": 48, "N 2p": 31, "C 2p": 17, "the rest": 4}, "shares_of_the_highest_filled_state_percent": {"C 2p": 90, "N 2p": 6, "O 2p": 3}, "shares_of_the_lowest_empty_state_percent": {"O 2p": 48, "N 2p": 30, "C 2p": 18, "the rest": 4}}, "structure": {"cell": {"a": 8.016, "b": 9.01, "c": 9.73, "alpha": 98.37, "beta": 93.82, "gamma": 97.32}, "sites": [["C", "2i", 0.0039, 0.4731, 0.1891], ["C", "2i", 0.013, 0.3183, 0.188], ["C", "2i", 0.0635, 0.7617, 0.7162], ["C", "2i", 0.0837, 0.4458, 0.7147], ["C", "2i", 0.1534, 0.6809, 0.6211], ["C", "2i", 0.1633, 0.5263, 0.6203], ["C", "2i", 0.2818, 0.026, 0.1129], ["C", "2i", 0.2985, 0.0525, 0.9781], ["C", "2i", 0.3063, 0.6037, 0.4516], ["C", "2i", 0.3354, 0.0919, 0.3739], ["C", "2i", 0.3492, 0.1301, 0.2296], ["C", "2i", 0.3828, 0.1913, 0.957], ["C", "2i", 0.3966, 0.2274, 0.8131], ["C", "2i", 0.4363, 0.2667, 0.2056], ["C", "2i", 0.4528, 0.2979, 0.0713], ["H", "2i", 0.0691, 0.5319, 0.1146], ["H", "2i", 0.0539, 0.8803, 0.7152], ["H", "2i", 0.0824, 0.2604, 0.1099], ["H", "2i", 0.0883, 0.326, 0.7136], ["H", "2i", 0.2447, 0.9677, 0.8908], ["H", "2i", 0.2677, 0.8297, 0.4835], ["H", "2i", 0.2927, 0.3753, 0.4848], ["H", "2i", 0.3439, 0.1464, 0.6195], ["H", "2i", 0.3838, 0.6062, 0.3646], ["H", "2i", 0.4792, 0.5953, 0.9446], ["H", "2i", 0.4925, 0.3494, 0.2939], ["O", "2i", 0.0395, 0.8919, 0.1724], ["O", "2i", 0.2305, 0.7655, 0.0851], ["O", "2i", 0.3176, 0.9552, 0.3848], ["O", "2i", 0.3335, 0.1135, 0.7149], ["O", "2i", 0.3455, 0.2012, 0.474], ["O", "2i", 0.4576, 0.3519, 0.7904], ["N", "2i", 0.1777, 0.8831, 0.1274], ["N", "2i", 0.2452, 0.7236, 0.5147], ["N", "2i", 0.2604, 0.4834, 0.5126]], "relaxed_in": "r²SCAN+rVV10", "starting_structure": "a measured one from the Crystallography Open Database"}, "ground_state": {"method": "r²SCAN+rVV10", "program": "our DFT code", "energy_above_hull_meV_per_atom": 289, "magnetic_order": "none"}, "notes_on_the_results": {"notes": ["What a shell has below the lowest energy that is counted, as in the 2s bands of N, O and F, is left out, so its count can be short. That limit may run through a band here, so the marks and centres of H 1s and N 2p may depend on it.", "The remaining notes are on the crystal's structure and ground state.", "Its volume ends 6% smaller than in the measured structure from which it began. The calculation leaves out thermal and zero-point expansion."]}, "run_times": {"this_property": ["Our DFT code, r²SCAN+rVV10 single point with density of states (70 atoms, 36 k-points, 294-point k-mesh for the density of states): 5.1 min on 16 vCPUs (Intel Xeon)."]}}